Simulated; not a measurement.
{"material": "amorphous SiO₂/largely crystalline HfO₂ with an oxide layer of 75% Dy and 25% Y", "family": "dipole layers between amorphous silica and largely crystalline hafnia", "design": {"dopant": "Y", "codopant": "Dy", "share": 75}, "added_cations_1e14_per_cm2": {"Dy": 5.44, "Y": 1.81}, "method": "Learned potentials made this structure. NEP89 quenched the two films, and PET-MAD relaxed them, and then, with every mass set to 25 u, melted the middle of the stack at 5000 K, held it at 3200 K for 4.5 ps, cooled it to 1400 K in 9 ps and then to 100 K, and relaxed it. r²SCAN in our DFT code at 500 eV (PAW, Γ point, dipole correction) then relaxed it for up to 12 steps, towards 0.12 eV/Å. Atoms tagged 0 stayed where the potentials put them, and those tagged 2 moved as one body. The undoped stacks' and crystalline oxides' values were calculated beforehand in our DFT code, with the same PAW files. A threshold shift is the vacuum step of a blank, which is the same stack with a layer of HfO₂, less this stack's. The learned potential is poor for open 4f shells, so it melted Y in place of Dy, and only the DFT relaxation tells the two apart. There Dy is trivalent, with its 4f electrons held in the core, so their levels are left out of the gap.", "check_against_measurements": "This method missed its check: for six elements, differences between mean shifts were 0.32 V off, where 0.25 was allowed and predicting no change gives 0.44. That supports a large change's direction, and not its size. The other quantities are unchecked. Measured with Dy alone, in other stacks: about −0.25 V from a 1 nm cap, of which an unknown share reached the interface (Van Elshocht et al., Journal of Vacuum Science and Technology B 27, 209, 2009). Measured with Y alone, in other stacks: −0.14 V for 0.1 nm of its oxide, and −0.22 V for 0.7 nm (Zheng et al., IEEE Transactions on Electron Devices, 2022).", "limits": "There is no silicon channel, gate metal or fixed charge, and the layer was put at the interface by hand. The potentials have no explicit long-range electrostatics. PET-MAD's energies favour large dipoles more than r²SCAN's do, so it probably exaggerates differences between layers. The slab's free faces can set its gap. The melt's height is fixed by an assumed volume for each oxide, which the added thickness mostly repeats.", "note": "This is one small glass. Its step scatters from glass to glass by 0.6 to 1.2 V, depending on the layer, so only the mean of many is a prediction. A state's shares are as our DFT code divides it among the atoms, and another division would give other shares.", "caution": "Some of these results are doubtful; see the notes after them.", "zero_of_the_shifts": "The blank only adds HfO₂ to HfO₂, which should shift nothing, yet its vacuum step lies 0.26 ± 0.05 V from that of the stack with no layer, for an unknown cause. So the zero of these shifts is unsure by about that much, and those from the blank were mostly more negative than the measured ones.", "threshold_shift_of_all_cells_V": {"mean": -0.321, "standard_error": 0.068, "cells": 128, "mean_from_the_stack_with_no_layer": -0.056}, "r2SCAN": {"vacuum_step_hafnia_less_silica_eV": -2.011, "slab_gap_eV": 3.861, "highest_filled_state_shares": {"O": 0.95, "Si": 0.02, "Hf": 0.0, "Dy": 0.02, "Y": 0.01}, "lowest_empty_state_shares": {"O": 0.4, "Si": 0.0, "Hf": 0.6, "Dy": 0.0, "Y": 0.0}, "threshold_shift_V": 1.043, "largest_force_left_eV_per_angstrom": 0.082, "dopants": {"Dy": {"effective_coordination_number": 5.16, "oxygen_bond_angstrom": 2.244, "share_of_its_oxygens_on_Si": 0.48, "share_of_its_oxygens_on_Hf": 0.63}, "Y": {"effective_coordination_number": 5.18, "oxygen_bond_angstrom": 2.306, "share_of_its_oxygens_on_Si": 0.7, "share_of_its_oxygens_on_Hf": 0.4}}, "Si_O_Si_bridges": 39, "oxygens_on_one_Si": 18, "O_O_bonds": 0}, "structure_from_the_learned_potentials": {"cell_angstrom": [10.5, 10.5, 30.0], "elements": "O O O Si O O Si O O Si Si Si O O Si Si O Si O Si O Si Si Si O O Si O Si O O O Si Si O O Si O O Si O O Si O O O O O O O O O O Si O Si Si O O Si O O O O O O O O Si O O O O Hf Hf O O O O O O O O Hf Hf O O Hf O O O Hf O O O O Hf Hf O O O O Hf O Hf O O O Hf O Hf Hf O O O O O Hf Hf Hf O O O Hf Hf O O Hf O Hf O O O Hf O Hf O O O O Hf O Hf O O Dy O O Y O Dy Dy O Y Dy O O Dy Dy O O O O O", "tags": "01101111001111000100001000001101110101111011110100001100111001111000101021211221222121121211111111222211122221221211122112212211122222112112221111111111111111111111", "positions_angstrom": [[9.99, 1.163, 5.691], [6.817, 9.132, 10.842], [4.858, 4.83, 14.987], [6.334, 0.602, 7.48], [9.887, 8.139, 9.611], [6.436, 3.251, 12.315], [7.824, 2.724, 11.614], [7.575, 9.637, 13.285], [8.33, 4.993, 8.183], [7.31, 4.896, 9.447], [1.287, 2.762, 9.113], [5.819, 9.495, 9.602], [9.606, 9.609, 11.559], [2.336, 1.485, 9.262], [10.016, 8.405, 8.071], [2.273, 7.023, 7.301], [2.165, 5.665, 6.403], [1.397, 2.026, 15.758], [5.89, 4.426, 8.767], [10.462, 2.546, 6.48], [2.137, 4.033, 8.472], [7.879, 7.685, 6.257], [4.714, 6.431, 15.409], [8.198, 4.75, 6.566], [9.816, 9.944, 7.57], [5.176, 10.099, 6.928], [4.969, 8.501, 7.15], [7.59, 0.715, 6.462], [9.602, 2.83, 14.104], [7.965, 3.513, 10.215], [8.616, 7.689, 7.695], [9.813, 4.313, 14.792], [2.188, 4.004, 11.741], [0.292, 8.787, 10.734], [2.608, 6.528, 8.826], [7.592, 1.064, 11.472], [9.007, 10.452, 6.245], [3.416, 2.988, 12.047], [6.966, 5.903, 10.637], [7.965, 9.954, 11.77], [1.129, 7.446, 11.182], [3.49, 7.952, 6.706], [8.865, 5.675, 14.927], [9.145, 2.903, 12.56], [1.103, 3.304, 10.641], [4.666, 9.333, 16.085], [8.546, 9.016, 5.494], [1.463, 4.519, 13.065], [6.987, 0.029, 8.846], [0.841, 7.789, 7.35], [8.214, 6.169, 5.724], [1.482, 3.083, 6.119], [3.552, 7.983, 11.125], [3.371, 9.135, 12.312], [6.249, 7.796, 6.412], [5.566, 3.624, 7.368], [2.519, 6.832, 10.482], [8.457, 2.099, 14.964], [1.46, 9.663, 9.915], [2.477, 4.132, 6.887], [10.492, 2.224, 8.062], [2.399, 8.778, 13.503], [5.302, 1.117, 14.399], [4.432, 10.449, 9.849], [5.456, 7.348, 14.229], [5.664, 2.043, 7.681], [4.088, 3.887, 6.74], [4.992, 8.235, 8.739], [2.752, 0.178, 10.09], [6.736, 4.058, 6.32], [2.88, 5.387, 11.095], [9.41, 3.754, 6.136], [3.577, 0.371, 22.493], [8.809, 0.482, 20.358], [2.164, 5.628, 22.977], [2.607, 7.293, 18.828], [0.568, 5.794, 17.222], [8.785, 2.129, 24.457], [8.787, 9.125, 24.458], [10.045, 6.853, 15.02], [1.049, 0.378, 22.692], [6.3, 3.88, 22.693], [0.727, 9.129, 24.504], [7.964, 1.064, 16.527], [10.081, 0.378, 24.084], [5.52, 7.76, 19.536], [0.04, 7.59, 19.147], [2.165, 9.128, 22.978], [7.501, 5.603, 20.818], [8.786, 5.63, 24.46], [7.954, 0.765, 18.544], [8.601, 3.888, 20.387], [6.27, 1.894, 16.905], [0.092, 10.387, 19.625], [9.986, 5.26, 20.005], [5.404, 6.757, 16.863], [3.895, 7.137, 20.379], [6.136, 2.071, 19.004], [8.828, 7.372, 22.5], [3.535, 9.126, 24.451], [8.829, 0.374, 22.501], [0.726, 2.129, 24.505], [1.441, 9.045, 18.886], [2.731, 9.102, 20.732], [1.181, 5.697, 19.115], [6.301, 0.38, 22.692], [3.576, 3.875, 22.494], [1.048, 3.878, 22.689], [4.828, 7.378, 24.079], [7.993, 7.586, 18.227], [7.417, 9.129, 22.985], [2.163, 2.129, 22.977], [4.514, 3.149, 18.302], [5.974, 2.128, 24.506], [4.77, 5.34, 19.921], [2.395, 5.579, 20.846], [7.514, 2.067, 20.847], [4.828, 0.377, 24.078], [10.081, 3.878, 24.083], [1.053, 1.866, 19.007], [4.853, 2.2, 20.639], [1.05, 7.377, 22.691], [6.302, 7.38, 22.694], [3.607, 3.743, 20.162], [4.828, 3.878, 24.078], [5.975, 5.628, 24.506], [9.955, 2.353, 20.058], [5.911, 9.561, 14.46], [8.284, 5.825, 16.438], [7.415, 2.129, 22.984], [3.534, 2.126, 24.448], [3.535, 5.629, 24.449], [0.728, 5.627, 24.504], [10.081, 7.377, 24.083], [2.314, 1.983, 20.768], [9.734, 7.258, 17.055], [3.578, 7.374, 22.493], [7.867, 5.702, 13.71], [7.861, 9.286, 20.838], [8.826, 3.876, 22.501], [7.416, 5.629, 22.986], [5.975, 9.13, 24.505], [3.731, 0.455, 20.366], [0.804, 8.809, 16.966], [0.407, 1.8, 17.076], [6.45, 5.761, 18.434], [4.848, 9.648, 12.72], [0.47, 2.007, 14.41], [4.406, 2.659, 15.887], [5.28, 0.143, 19.129], [6.136, 5.543, 12.637], [1.481, 5.368, 15.003], [2.49, 0.349, 18.706], [4.913, 1.527, 12.326], [2.569, 9.146, 15.571], [7.344, 9.785, 16.064], [2.587, 0.934, 15.693], [6.026, 8.949, 17.788], [8.717, 7.354, 20.307], [1.884, 3.772, 18.938], [7.379, 3.75, 18.802], [2.844, 0.148, 11.72], [2.223, 3.436, 15.862], [3.109, 6.819, 15.499]]}, "structure_after_r2SCAN": {"cell_angstrom": [10.5, 10.5, 30.0], "elements": "O O O Si O O Si O O Si Si Si O O Si Si O Si O Si O Si Si Si O O Si O Si O O O Si Si O O Si O O Si O O Si O O O O O O O O O O Si O Si Si O O Si O O O O O O O O Si O O O O Hf Hf O O O O O O O O Hf Hf O O Hf O O O Hf O O O O Hf Hf O O O O Hf O Hf O O O Hf O Hf Hf O O O O O Hf Hf Hf O O O Hf Hf O O Hf O Hf O O O Hf O Hf O O O O Hf O Hf O O Dy O O Y O Dy Dy O Y Dy O O Dy Dy O O O O O", "tags": "01101111001111000100001000001101110101111011110100001100111001111000101021211221222121121211111111222211122221221211122112212211122222112112221111111111111111111111", "positions_angstrom": [[9.99, 1.163, 5.691], [6.875, 9.067, 10.783], [4.921, 4.659, 14.866], [6.334, 0.602, 7.48], [9.908, 8.109, 9.604], [6.498, 3.143, 12.283], [7.875, 2.648, 11.546], [7.633, 9.566, 13.212], [8.33, 4.993, 8.183], [7.31, 4.896, 9.447], [1.31, 2.729, 9.083], [5.843, 9.473, 9.59], [9.664, 9.596, 11.532], [2.361, 1.446, 9.21], [10.016, 8.405, 8.071], [2.273, 7.023, 7.301], [2.165, 5.665, 6.403], [1.496, 1.818, 15.613], [5.89, 4.426, 8.767], [10.462, 2.546, 6.48], [2.137, 4.033, 8.472], [7.879, 7.685, 6.257], [4.779, 6.252, 15.297], [8.198, 4.75, 6.566], [9.816, 9.944, 7.57], [5.176, 10.099, 6.928], [4.969, 8.501, 7.15], [7.59, 0.715, 6.462], [9.698, 2.614, 13.98], [7.973, 3.488, 10.175], [8.616, 7.689, 7.695], [9.893, 4.077, 14.703], [2.267, 3.908, 11.667], [0.331, 8.751, 10.715], [2.608, 6.528, 8.826], [7.612, 0.996, 11.39], [9.007, 10.452, 6.245], [3.531, 2.916, 11.89], [6.973, 5.885, 10.641], [8.017, 9.897, 11.701], [1.145, 7.404, 11.172], [3.49, 7.952, 6.706], [8.937, 5.428, 14.805], [9.23, 2.762, 12.446], [1.138, 3.229, 10.617], [4.758, 9.143, 15.986], [8.546, 9.016, 5.494], [1.563, 4.345, 13.02], [6.987, 0.029, 8.846], [0.841, 7.789, 7.35], [8.214, 6.169, 5.724], [1.482, 3.083, 6.119], [3.57, 7.921, 11.072], [3.402, 9.061, 12.25], [6.249, 7.796, 6.412], [5.566, 3.624, 7.368], [2.524, 6.781, 10.467], [8.563, 1.828, 14.809], [1.492, 9.631, 9.893], [2.477, 4.132, 6.887], [10.492, 2.224, 8.062], [2.447, 8.692, 13.448], [5.369, 0.958, 14.268], [4.47, 10.446, 9.863], [5.516, 7.169, 14.115], [5.664, 2.043, 7.681], [4.088, 3.887, 6.74], [4.992, 8.235, 8.739], [2.772, 0.156, 10.073], [6.736, 4.058, 6.32], [2.888, 5.332, 11.058], [9.41, 3.754, 6.136], [3.695, 0.03, 22.323], [8.895, 0.149, 20.187], [2.282, 5.287, 22.808], [2.698, 6.966, 18.664], [0.632, 5.511, 17.078], [8.903, 1.788, 24.288], [8.905, 8.784, 24.289], [10.106, 6.616, 14.906], [1.167, 0.038, 22.523], [6.418, 3.539, 22.523], [0.845, 8.788, 24.335], [8.072, 0.787, 16.366], [10.199, 0.037, 23.915], [5.616, 7.447, 19.388], [0.138, 7.263, 19.023], [2.283, 8.787, 22.808], [7.594, 5.27, 20.655], [8.904, 5.289, 24.29], [8.05, 0.43, 18.378], [8.692, 3.559, 20.211], [6.371, 1.602, 16.747], [0.194, 10.068, 19.507], [10.07, 4.925, 19.827], [5.496, 6.549, 16.74], [3.993, 6.81, 20.204], [6.236, 1.756, 18.832], [8.946, 7.032, 22.331], [3.653, 8.785, 24.281], [8.947, 0.032, 22.332], [0.844, 1.788, 24.336], [1.526, 8.713, 18.77], [2.829, 8.772, 20.579], [1.268, 5.371, 18.949], [6.419, 0.04, 22.523], [3.693, 3.534, 22.325], [1.165, 3.537, 22.52], [4.946, 7.037, 23.91], [8.081, 7.316, 18.09], [7.535, 8.788, 22.816], [2.281, 1.788, 22.808], [4.616, 2.866, 18.134], [6.092, 1.787, 24.336], [4.874, 5.024, 19.748], [2.496, 5.246, 20.678], [7.601, 1.733, 20.678], [4.946, 0.036, 23.908], [10.199, 3.536, 23.914], [1.145, 1.538, 18.856], [4.943, 1.883, 20.457], [1.168, 7.036, 22.522], [6.42, 7.039, 22.525], [3.708, 3.43, 19.973], [4.946, 3.537, 23.909], [6.093, 5.287, 24.337], [10.03, 2.02, 19.878], [5.959, 9.398, 14.337], [8.353, 5.556, 16.318], [7.533, 1.788, 22.815], [3.651, 1.785, 24.279], [3.653, 5.288, 24.28], [0.846, 5.286, 24.335], [10.198, 7.036, 23.914], [2.413, 1.654, 20.601], [9.811, 7.001, 16.92], [3.695, 7.033, 22.324], [7.938, 5.48, 13.599], [7.946, 8.954, 20.682], [8.944, 3.536, 22.332], [7.534, 5.288, 22.817], [6.093, 8.789, 24.336], [3.83, 0.131, 20.194], [0.863, 8.538, 16.858], [0.507, 1.542, 16.926], [6.549, 5.471, 18.267], [4.901, 9.517, 12.618], [0.581, 1.806, 14.258], [4.509, 2.454, 15.743], [5.377, -0.169, 18.971], [6.148, 5.402, 12.596], [1.575, 5.172, 14.938], [2.584, 0.012, 18.541], [4.998, 1.418, 12.188], [2.652, 8.958, 15.511], [7.449, 9.513, 15.916], [2.692, 0.736, 15.561], [6.155, 8.669, 17.638], [8.803, 7.022, 20.148], [1.973, 3.442, 18.776], [7.475, 3.438, 18.633], [2.873, 0.088, 11.704], [2.309, 3.229, 15.747], [3.185, 6.65, 15.396]]}, "notes_on_the_results": {"known_limit": "Where our DFT code holds a lanthanide's 4f shell in the core, it uses pslibrary's PAW files with an added f projector. That projector was set by agreement with VASP, so a repeat in VASP isn't wholly independent. "}, "run_times": ["melt and quench of 2 cells with the learned potential PET-MAD, 64 runs (164 atoms): 2,912 to 4,964 s each on 4 vCPUs (AMD EPYC, Intel Xeon).", "r²SCAN relaxation in our DFT code, 128 runs (164 atoms): 131 to 1,145 s each on 16 vCPUs (AMD EPYC, Intel Xeon).", "HSE06 single point in our DFT code, 4 runs (164 atoms): 548 to 1,209 s each on 16 vCPUs (AMD EPYC, Intel Xeon)."]}